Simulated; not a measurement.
{"fragment": "SiH2Cl", "formula": "SiH2Cl", "covered_by": "Ta*, 27 in the cell, or 17.7 a nm²", "face": "TaSi₂(10-12)", "about": "Part of a network of reactions for the thermal atomic layer deposition of TaSi2 on itself. The slab was cut from the crystal at rev-vdW-DF2's lattice (a = 4.800, c = 6.586 Å), and is 7.6 Å thick, with its lowest 52% of atoms held and Si outermost. In rev-vdW-DF2 it had the lowest surface energy of 24 endings of 6 low-index faces that aren't polar, each in its smallest cell, at chemical potentials midway between those of the film's equilibria with its two neighbouring solids. In rev-vdW-DF2's tests of this slab with Cl, CO and an adatom, a finer k-mesh than the energies' moved an energy of adsorption by up to 0.009 eV (0.6%), a wider cell (where the site was the same) by 0.01 eV (0.7%), and more held layers by 0.06 eV (3.8%), where the percentages are of those energies' mean size.", "method": "Plane-wave PAW DFT in our DFT code. rev-vdW-DF2 made the structures and vibrations, from starts that learned potentials proposed, and r²SCAN+rVV10, optB88-vdW and RPBE are single points on those structures. optB88-vdW is close kin to rev-vdW-DF2, so their agreement shows little. RPBE has no dispersion, so it binds large fragments too weakly, to the slab and to each other. A star marks what is adsorbed. Energies are electronic, with no zero-point energy unless they say so. PET-MAD ran with D3 dispersion. The slab is Ta27Si60, with its lowest 45 atoms held, in a cell of 1.53 nm² by 27.5 Å, with a dipole correction. Its k-mesh is 2×2 shifted for structures and 3×3 shifted for energies, which are extrapolated from a Gaussian smearing of 0.2 eV. Each energy had a search for lower electronic states. rev-vdW-DF2's also tested for a magnet, and the other methods have spin only where it found one. In a bond or a structure the slab's atoms are marked (s) and the layer's (l), and z is from the slab's highest atom under the layer alone. Atoms count as bonded within 1.22 times the sum of their covalent radii plus 0.1 Å, and hollows of different stacking aren't told apart. Wavenumbers are with the slab held still, so by the reduced mass the stretch of a bond to one of its atoms is too low, by up to about half where that atom is much the lighter. The layer is held still too, so the stretch of a heavy atom's bond to one of its light atoms can be several times too low. The layer serves as the surface. Its atoms stay near their places in the lowest arrangement found in which all touch the slab, and none of the slab's moves by over about 1.8 Å. Each energy is taken against that layer alone. Whatever the equation names is added to the whole layer. Whether such a layer would form, or last at a process's temperature, isn't tested here.", "the_layer_alone_in_rev-vdW-DF2": {"copies_by_their_bonds": {"Ta to 1 Si": 9, "Ta to 3 Si and 1 Ta": 4, "Ta to 3 Si and 2 Ta": 3, "Ta to 2 Si and 1 Ta": 3, "Ta to 4 Si and 3 Ta": 3, "Ta to 5 Si and 2 Ta": 3, "Ta to 2 Si": 2}, "contacts_of_bonding_length_between_copies": {"Ta–Ta": 88}, "it_rebuilds_the_face": "It moves atoms of the slab by up to about 1.7 Å."}, "known_errors": ["Against 9 binding energies of H, O and small molecules on Ru, Rh and Ir, derived from measurements, the mean absolute error was 0.33 eV (29% of the mean size) in rev-vdW-DF2, 0.49 (43%) in r²SCAN+rVV10, 0.33 (29%) in optB88-vdW and 0.29 (25%) in RPBE. In rev-vdW-DF2, all of them were too strong. RPBE's error is mostly that of NH₃ and two alkanes, which it binds too weakly or not at all. In rev-vdW-DF2, 7 differences between them of over 0.2 eV (0.61 on average) were 25% off, and 100% had the right sign. So rev-vdW-DF2 missed our pass mark (0.2 eV and 25%, with differences under 50% off and 85% right in sign). Trends between faces are barely tested. No measured case had a halogen, a precursor or a large ligand, or was on Mo or a compound.", "That check is of clean faces. Among spectators only two values were checked, water's binding among O on Ru and CO's barrier to burning among O on Rh (with 0.44 of a layer, against the measured 0.5), and the mean absolute error was 0.18 eV (20% of the mean size) in rev-vdW-DF2, 0.33 (37%) in r²SCAN+rVV10, 0.18 (21%) in optB88-vdW and 0.27 (30%) in RPBE. These are too few for a pass.", "A lower arrangement may exist. A fragment that is no step's reactant has seldom had such a start.", "Of 161 random states and tops on covered faces, a search twice as long from another seed found one lower by over 0.1 eV for 29 (18%), by 1.12 eV at most, and only a higher one for 25. It found one for 1 of the 2 that had none.", "In 14 random cases with no spin in the narrower cells, VASP's r²SCAN+rVV10 gave the saddles' heights over their two ends within 0.008 eV of this program's on average (1.0% of their mean size), and 0.04 eV at worst."], "search": "The learned potential PET-MAD relaxed 40 starts, and then 16 changes to the lowest. Another learned potential relaxed the lowest again, with more starts. DFT relaxed 5 of the proposed structures.", "reaction": "SiH4(g) + HCl(g) → SiH2Cl* + 1.5 H2(g)", "its_energy_eV": {"covered": {"r²SCAN+rVV10": -3.79, "optB88-vdW": -3.28, "RPBE": -2.87, "signs": "agree"}, "clean": {"rev-vdW-DF2": -1.77, "r²SCAN+rVV10": -1.87, "optB88-vdW": -1.58, "RPBE": -0.99}}, "rise_from_the_clean_face_eV": {"rev-vdW-DF2": -1.63, "r²SCAN+rVV10": -1.93, "optB88-vdW": -1.7, "RPBE": -1.87, "range": "0.30 eV, 17% of their mean size (0.30 eV without RPBE)", "signs": "agree"}, "in_rev-vdW-DF2": {"bonded": "Si to 4 Ta; H to 2 Ta; H to 1 Ta", "bonded_on_the_clean_face": "Si to 2 Si and 2 Ta; H to 1 Ta (×2)", "bonds_to_the_slab_Å": {"Si1–Ta(l)": [2.57, 2.64, 2.64, 3.11], "H2–Ta(l)": [1.98, 2.11], "H3–Ta(l)": [2.01]}, "own_bonds_Å": {"Si1–H2": 1.85, "Si1–H3": 1.72, "Si1–Cl4": 2.09}, "bader_charge_e": -1.11, "bader_charges_e": {"Si1": 0.79, "H2": -0.54, "H3": -0.62, "Cl4": -0.74}, "work_function_eV": {"the_layer_alone": 4.36, "with_it": 4.71}, "wavenumbers_cm-1": "62 67 180 214 236 464 531 650 869 1113 1185 1275", "structure_Å": "Si1 0.00 0.00 3.89; H2 0.02 -1.84 3.71; H3 -1.61 -0.16 3.32; Cl4 -0.45 -0.13 5.93; Ta(l) 1.52 1.28 2.25; Ta(l) -1.11 0.86 1.66; Ta(l) 1.11 -1.57 2.09; Ta(l) -1.49 -2.21 2.28"}, "doubts": ["Some of these results are doubtful; see the notes after them."], "notes_on_the_results": {"doubts": ["In rev-vdW-DF2 2 of 5 starts of SiH2Cl* didn't stay as they were. The lowest of those became SiH* + Cl* + H*, 1.32 eV below the given state, which may be short-lived."]}, "run_times": ["a search for a fragment's layers with the learned potential PET-MAD (117 atoms): 2,686 s on 16 vCPUs (AMD EPYC).", "anneals by molecular dynamics, and relaxations with a learned potential, and not DFT (114 atoms): 105 s on one shared H100.", "relaxations with a learned potential, and not DFT, 2 runs (114 to 118 atoms): 2 to 28 s each on one shared H100.", "rev-vdW-DF2 relaxation of a slab in our DFT code, 9 runs (114 to 118 atoms): 230 to 1,521 s each on 16 vCPUs (AMD EPYC, Intel Xeon).", "rev-vdW-DF2 single point on a slab in our DFT code, with a search for lower electronic states, 2 runs (114 atoms): 65 to 702 s each on 16 vCPUs (AMD EPYC).", "a search for a fragment's poses with the learned potential PET-MAD (118 atoms): 431 s on 16 vCPUs (AMD EPYC).", "a run of our DFT code that needed more memory, 2 runs (114 to 118 atoms): 251 to 266 s each on 16 vCPUs (AMD EPYC).", "rev-vdW-DF2 single point on a slab in our DFT code, with a search for lower electronic states, 2 runs (114 to 118 atoms): 350 to 896 s each on 32 vCPUs (AMD EPYC, Intel Xeon).", "r²SCAN+rVV10 single point on a slab in our DFT code, with a search for lower electronic states, 2 runs (114 to 118 atoms): 379 to 786 s each on 16 vCPUs (AMD EPYC, Intel Xeon).", "optB88-vdW single point on a slab in our DFT code, with a search for lower electronic states, 2 runs (114 to 118 atoms): 466 to 472 s each on 16 vCPUs (Intel Xeon).", "RPBE single point on a slab in our DFT code, with a search for lower electronic states, 2 runs (114 to 118 atoms): 122 to 189 s each on 16 vCPUs (AMD EPYC).", "rev-vdW-DF2 force constants of an adsorbate by finite differences in our DFT code (118 atoms): 733 s on 16 vCPUs (AMD EPYC)."]}